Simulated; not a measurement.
{"material": "amorphous Al₆₈Zr₂₀Y₁₂ oxide", "family": "amorphous high-κ oxides", "design": {"base": "Al", "second": "Y", "second_percent": 12, "third": "Zr", "third_percent": 20, "fourth": null, "fourth_percent": 0, "nitrogen": 0}, "nominal_atomic_percent": {"Al": 26.15, "O": 61.54, "Y": 4.62, "Zr": 7.69}, "method": "One cell of this glass, which learned potentials quenched from the melt and DFT then relaxed. One cell's values scatter about the glass's. Springs kept the hot anions from pairing. So fast a quench leaves more disorder than a real glass has, and the composition may really crystallise or unmix. VASP then calculated the cells in r²SCAN+rVV10 at one k-point, without spin. A cell counts as relaxed if no force is over 0.15 eV/Å. A learned potential proposes how the ions follow a strain or a field, and directions in which it slides are pinned. That can leave one cell's modulus a fifth too high. The moduli are Voigt's averages, an upper bound. Neighbours are counted within 1.32 times the cation's usual distance to its three nearest anions, and their means are over the cations. The mean bond length averages each kind of bond's median. The formation energy is from the elements' crystals and molecules, whose runs had their own cutoff and k-meshes, with no correction. The electrons' responses are plain r²SCAN's. The spectrum is of independent electrons on a finer mesh, with the empty bands raised by HSE06's shift. Tauc's line is fitted where α is 30,000 to 200,000 per cm, and no gap is given where it ends well below the cells' lowest transitions. The index is at 633 nm, from ε∞ in a finite field, with that spectrum's dispersion.", "check_against_measurements": {"summary": "Against measurements on dense films and bulk glasses of oxides and oxynitrides, this method's mean error, and its root-mean-square error in a change, were: density 1% low and 5% (45 cases); Young's modulus 18% low and 21% (29 cases); index 1% high and 3% (34 cases); dielectric constant κ 3% low and 37% (76 cases); Tauc gap 13% low and 23% (31 cases, and 1 with no value). Over amorphous materials of all sorts, they were 1% high and 2% for 50 bond lengths, and 1% high and 13% for 53 coordination numbers. No formation energy or thermal conductivity was compared.", "properties": {"density": {"bar": "met", "least_change_taken_as_resolved": "12%"}, "Young's modulus": {"bar": "missed, with an error in a change of 21% (23% among films), against a bar of 11% and 64% for predicting no change", "least_change_taken_as_resolved": "26%"}, "refractive index": {"bar": "missed, with an error in a change of 4.1% among films, against a bar of 3.5% and 19% for predicting no change", "least_change_taken_as_resolved": "7%"}, "dielectric constant κ": {"bar": "missed, with an error in a change of 37% (45% among films), against a bar of 15% and 90% for predicting no change", "least_change_taken_as_resolved": "57%"}, "Tauc gap": {"bar": "missed, with an error in a change of 23%, against a bar of 9% and 39% for predicting no change", "least_change_taken_as_resolved": "26%"}, "mean bond length": {"bar": "missed, with an error in a change of 2.7% among films, against a bar of 2% and 22% for predicting no change", "least_change_taken_as_resolved": "4%"}, "mean coordination number": {"bar": "missed, with an error in a change of 13% (15% among films), against a bar of 10% and 69% for predicting no change", "least_change_taken_as_resolved": "17%"}}}, "atoms_in_the_cell": {"Al": 25, "O": 59, "Y": 5, "Zr": 7}, "density_g_per_cm3": 3.793, "youngs_modulus_gpa": 105.55, "mean_coordination": 4.811, "mean_bond_length_angstrom": 1.951, "formation_energy_ev_per_atom": -3.402, "static_dielectric_constant": 10.398, "refractive_index": 1.794, "tauc_gap_ev": 5.714, "bulk_modulus_gpa": 90.308, "shear_modulus_gpa": 40.434, "electronic_dielectric_constant": 3.151, "hse06_gap_between_levels_at_gamma_ev": 5.52, "failures": [], "structure_from_the_learned_potential": {"cubic_cell_side_angstrom": 10.576, "positions_angstrom": {"Al": [[9.423, 2.454, 5.108], [4.432, 10.007, 9.523], [4.52, 10.04, 6.712], [1.364, 3.542, 6.398], [3.767, 2.36, 6.158], [10.024, 0.737, 7.436], [4.765, 6.559, 4.775], [1.805, 6.709, 6.168], [1.547, 9.703, 5.955], [4.142, 7.532, 7.557], [7.383, 4.519, 5.836], [10.454, 1.216, 0.042], [7.069, 6.139, 8.344], [8.601, 10.28, 4.744], [0.238, 8.784, 0.846], [7.567, 0.508, 9.522], [10.278, 5.111, 4.432], [1.641, 5.642, 9.064], [2.158, 9.914, 2.972], [8.403, 1.412, 1.872], [4.739, 6.009, 10.033], [3.896, 3.948, 3.951], [10.557, 8.1, 3.885], [5.37, 2.901, 9.153], [7.738, 7.958, 0.194]], "O": [[4.812, 7.009, 0.925], [2.604, 0.713, 1.985], [7.873, 7.42, 7.464], [2.965, 9.241, 6.897], [3.705, 3.118, 2.436], [9.735, 0.744, 5.614], [10.344, 3.405, 3.934], [10.15, 1.66, 1.802], [10.548, 5.565, 9.522], [8.993, 8.647, 4.412], [1.619, 4.108, 8.117], [10.211, 3.056, 6.569], [3.192, 8.524, 2.629], [5.097, 3.051, 4.881], [10.25, 6.495, 3.303], [0.947, 5.272, 5.697], [8.421, 0.203, 7.977], [3.83, 5.642, 3.583], [7.121, 8.254, 1.815], [6.848, 2.398, 1.869], [3.809, 8.39, 9.133], [10.398, 1.744, 8.85], [7.188, 9.237, 9.614], [7.858, 5.356, 2.134], [3.04, 5.557, 10.105], [4.541, 0.822, 5.691], [8.62, 0.62, 0.311], [0.462, 10.108, 10.323], [6.185, 5.63, 5.191], [7.596, 4.61, 7.623], [7.692, 2.824, 5.271], [0.539, 9.9, 7.416], [5.373, 8.492, 6.65], [4.166, 2.137, 10.225], [5.281, 6.398, 8.377], [1.354, 2.366, 0.1], [9.417, 7.823, 0.665], [5.564, 4.412, 10.116], [2.128, 1.881, 6.955], [1.821, 10.563, 4.523], [5.331, 0.275, 3.039], [4.964, 10.182, 0.571], [1.518, 7.8, 0.129], [8.937, 3.775, 0.141], [2.656, 3.406, 5.113], [7.083, 10.366, 5.64], [1.069, 8.057, 5.284], [8.718, 5.392, 5.107], [1.227, 4.894, 1.819], [6.872, 2.119, 9.461], [7.433, 6.331, 10.073], [5.597, 7.84, 3.919], [5.439, 10.52, 8.181], [4.325, 2.93, 7.764], [1.832, 7.032, 7.927], [0.58, 9.1, 2.551], [3.568, 6.655, 6.079], [2.829, 0.171, 9.192], [8.128, 0.794, 3.486]], "Y": [[9.917, 5.654, 1.039], [9.589, 3.866, 8.586], [2.764, 6.474, 1.661], [1.357, 2.781, 2.319], [7.625, 6.867, 3.734]], "Zr": [[1.757, 9.031, 8.969], [7.158, 9.184, 7.47], [5.213, 8.745, 2.133], [2.436, 2.244, 8.999], [6.231, 1.367, 4.51], [7.154, 4.109, 0.802], [4.398, 1.423, 1.567]]}}, "structure_relaxed_by_dft": {"cubic_cell_side_angstrom": 10.576, "positions_angstrom": {"Al": [[9.429, 2.457, 5.109], [4.426, 10.009, 9.525], [4.525, 10.034, 6.702], [1.367, 3.543, 6.394], [3.772, 2.359, 6.147], [10.013, 0.718, 7.443], [4.765, 6.562, 4.78], [1.801, 6.711, 6.173], [1.555, 9.71, 5.959], [4.143, 7.529, 7.561], [7.382, 4.52, 5.835], [10.448, 1.224, 0.039], [7.067, 6.134, 8.347], [8.601, 10.279, 4.744], [0.228, 8.793, 0.851], [7.56, 0.499, 9.521], [10.282, 5.113, 4.432], [1.646, 5.631, 9.059], [2.159, 9.923, 2.968], [8.399, 1.413, 1.869], [4.736, 6.006, 10.038], [3.892, 3.948, 3.947], [10.565, 8.1, 3.891], [5.376, 2.9, 9.144], [7.73, 7.952, 0.198]], "O": [[4.815, 7.007, 0.927], [2.61, 0.716, 1.976], [7.876, 7.409, 7.465], [2.968, 9.246, 6.902], [3.709, 3.128, 2.425], [9.729, 0.747, 5.624], [10.349, 3.407, 3.932], [10.148, 1.666, 1.798], [10.552, 5.545, 9.519], [9.0, 8.646, 4.42], [1.643, 4.108, 8.105], [10.211, 3.071, 6.565], [3.192, 8.532, 2.635], [5.094, 3.052, 4.879], [10.264, 6.496, 3.302], [0.954, 5.273, 5.693], [8.415, 0.194, 7.979], [3.828, 5.646, 3.587], [7.123, 8.264, 1.821], [6.843, 2.396, 1.864], [3.808, 8.388, 9.133], [10.381, 1.742, 8.844], [7.187, 9.226, 9.617], [7.854, 5.369, 2.146], [3.038, 5.559, 10.104], [4.549, 0.819, 5.688], [8.617, 0.624, 0.306], [0.464, 10.115, 10.326], [6.182, 5.628, 5.194], [7.584, 4.603, 7.624], [7.696, 2.825, 5.274], [0.54, 9.893, 7.42], [5.372, 8.482, 6.645], [4.17, 2.14, 10.217], [5.281, 6.397, 8.383], [1.352, 2.37, 0.087], [9.413, 7.824, 0.653], [5.556, 4.408, 10.112], [2.132, 1.873, 6.948], [1.825, 10.57, 4.524], [5.339, 0.282, 3.037], [4.967, 10.188, 0.57], [1.51, 7.8, 0.144], [8.921, 3.773, 0.144], [2.652, 3.401, 5.106], [7.082, 10.359, 5.64], [1.079, 8.065, 5.288], [8.718, 5.388, 5.105], [1.228, 4.896, 1.813], [6.871, 2.108, 9.447], [7.43, 6.323, 10.078], [5.596, 7.841, 3.924], [5.435, 10.507, 8.177], [4.329, 2.923, 7.756], [1.829, 7.028, 7.932], [0.579, 9.105, 2.554], [3.563, 6.66, 6.082], [2.823, 0.166, 9.201], [8.128, 0.794, 3.485]], "Y": [[9.917, 5.653, 1.03], [9.573, 3.859, 8.586], [2.756, 6.476, 1.66], [1.363, 2.785, 2.31], [7.627, 6.875, 3.742]], "Zr": [[1.752, 9.023, 8.975], [7.151, 9.173, 7.469], [5.214, 8.756, 2.142], [2.445, 2.24, 8.991], [6.236, 1.372, 4.518], [7.142, 4.127, 0.814], [4.414, 1.428, 1.562]]}}, "run_times": ["melt and quench on the learned potential PET-MAD-S 1.6 (with VASP's single points, to correct its pressure), 6 runs (96 to 99 atoms): 5,941 to 7,330 s each on 4 vCPUs (AMD EPYC).", "r²SCAN+rVV10 relaxation in VASP, 6 runs (96 to 99 atoms): 213 to 531 s each on 16 vCPUs (AMD EPYC).", "r²SCAN response to a field in VASP, 4 runs (96 to 99 atoms): 1,618 to 2,201 s each on 16 vCPUs (AMD EPYC, Intel Xeon).", "r²SCAN+rVV10 force constants in VASP, 4 runs (96 to 99 atoms): 343 to 778 s each on 16 vCPUs (AMD EPYC, Intel Xeon).", "r²SCAN+rVV10 elastic constants in VASP, 6 runs (96 to 99 atoms): 865 to 1,235 s each on 16 vCPUs (AMD EPYC).", "HSE06 levels in VASP, 4 runs (96 to 99 atoms): 159 to 292 s each on 16 vCPUs (AMD EPYC, Intel Xeon).", "r²SCAN optical spectrum in VASP, 4 runs (96 to 99 atoms): 458 to 1,223 s each on 16 vCPUs (AMD EPYC, Intel Xeon)."]}